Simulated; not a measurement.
{"formula": "KHF2", "space_group": "I4/mcm", "property": "the optical frequencies, with the atoms that move in each", "method": {"name": "lattice dynamics at Γ, starting from the crystal as relaxed in r²SCAN+rVV10", "program": "our DFT code", "run_in": "r²SCAN+rVV10", "as_run": ["Our DFT code calculated the vibrations at Γ from displacements in r²SCAN+rVV10, for the relaxed crystal."], "in_general": "The harmonic frequencies at the zone centre of the primitive cell are calculated in the ground state's own method and magnetic order, for a metal or an insulator. They leave out the longitudinal shift, anharmonicity and the rest of the zone, so they can't show that a crystal is stable. Against 15 or more crystals' measurements, r²SCAN's and HSE06's highest frequency was typically 2 or 3% off, more if soft. Our DFT code gives the force constants, or VASP the forces on displaced atoms, from which our own scripts take them. The scripts impose the crystal's symmetry and the acoustic sum rule, and find the modes."}, "notes": ["Our DFT code calculated the vibrations at Γ from displacements in r²SCAN+rVV10, for the relaxed crystal."], "structure": {"cell": {"a": 5.574, "c": 6.654}, "sites": [["K", "4a", 0, 0, 0.25], ["H", "4d", 0, 0.5, 0], ["F", "8h", 0.1444, 0.6444, 0]], "relaxed_in": "r²SCAN+rVV10", "starting_structure": "a measured one from the Crystallography Open Database"}, "values": {"lowest_optical_vibration_at_Γ_in_cm⁻¹": 97, "highest_vibration_at_Γ_without_the_longitudinal_shift_in_cm⁻¹": 1377}, "notes_on_the_results": {"notes": ["Optical vibrations at Γ in cm⁻¹, each with the element that has the largest share of its kinetic energy: 97 (×2, 51% K), 129 (97% F), 142 (×2, 70% F), 150 (62% K), 167 (100% F), 168 (×2, 51% F), 178 (50% K), 203 (×2, 76% F), 225 (62% F), 640 (100% F), 650 (100% F), 1207 (×2, 98% H), 1226 (98% H), 1280 (97% H), 1377 (×2, 98% H). In a polar crystal these are the transverse frequencies.", "Each element's frequency in cm⁻¹, if one of its atoms moved in every primitive cell, all in step, with the other atoms held, as a root mean square over sites and directions: K 140, H 1266 and F 328. The root mean square of all the frequencies at Γ, with the three acoustic ones as zero, is 678 cm⁻¹."]}, "run_times": {"this_calculation": ["Our DFT code, r²SCAN+rVV10 finite-difference Γ-point phonons with their ground state (8 atoms, 5×5×5 k-mesh): 4.1 min on 16 vCPUs (AMD EPYC)."]}}